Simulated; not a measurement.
{"material": "amorphous Si₇₇Ti₂₃ oxide", "family": "silicate glasses and oxynitrides", "design": {"base": "Si", "second": "Ti", "second_percent": 23, "third": null, "third_percent": 0, "fourth": null, "fourth_percent": 0, "nitrogen": 0}, "nominal_atomic_percent": {"O": 66.67, "Si": 25.67, "Ti": 7.67}, "method": "One cell of this glass, which learned potentials quenched from the melt and DFT then relaxed. One cell's values scatter about the glass's. Springs kept the hot anions from pairing. So fast a quench leaves more disorder than a real glass has, and the composition may really crystallise or unmix. VASP then calculated the cells in r²SCAN+rVV10 at one k-point, without spin. A learned potential proposes how the ions follow a strain or a field, and directions in which it slides are pinned. That can leave one cell's modulus a fifth too high. The moduli are Voigt's averages, an upper bound. Neighbours are counted within 1.32 times the cation's usual distance to its three nearest anions, and their means are over the cations. The mean bond length averages each kind of bond's median. The formation energy is from the elements' crystals and molecules, with no correction. The electrons' responses are plain r²SCAN's. The spectrum is of independent electrons on a finer mesh, with the empty bands raised by HSE06's shift. Tauc's line is fitted where α is 30,000 to 200,000 per cm, and no gap is given where it ends well below the cells' lowest transitions. The index is at 633 nm, from ε∞ in a finite field, with that spectrum's dispersion.", "check_against_measurements": {"summary": "Against measurements on dense films and bulk glasses of oxides and oxynitrides, this method's mean error, and its root-mean-square error in a change, were: density 1% low and 5% (45 cases); Young's modulus 18% low and 21% (29 cases); index 1% high and 3% (34 cases); dielectric constant κ 3% low and 37% (76 cases); Tauc gap 13% low and 23% (31 cases, and 1 with no value). Over amorphous materials of all sorts, they were 1% high and 2% for 50 bond lengths, and 1% high and 13% for 53 coordination numbers. No formation energy or thermal conductivity was compared.", "properties": {"density": {"bar": "met", "least_change_taken_as_resolved": "12%"}, "Young's modulus": {"bar": "missed, with an error in a change of 21% (23% among films), against a bar of 11% and 64% for predicting no change", "least_change_taken_as_resolved": "26%"}, "refractive index": {"bar": "missed, with an error in a change of 4.1% among films, against a bar of 3.5% and 19% for predicting no change", "least_change_taken_as_resolved": "7%"}, "dielectric constant κ": {"bar": "missed, with an error in a change of 37% (45% among films), against a bar of 15% and 90% for predicting no change", "least_change_taken_as_resolved": "57%"}, "Tauc gap": {"bar": "missed, with an error in a change of 23%, against a bar of 9% and 39% for predicting no change", "least_change_taken_as_resolved": "26%"}, "mean bond length": {"bar": "missed, with an error in a change of 2.7% among films, against a bar of 2% and 22% for predicting no change", "least_change_taken_as_resolved": "4%"}, "mean coordination number": {"bar": "missed, with an error in a change of 13% (15% among films), against a bar of 10% and 69% for predicting no change", "least_change_taken_as_resolved": "17%"}}}, "atoms_in_the_cell": {"O": 68, "Si": 26, "Ti": 8}, "density_g_per_cm3": 2.408, "youngs_modulus_gpa": 56.454, "mean_coordination": 4.088, "mean_bond_length_angstrom": 1.672, "formation_energy_ev_per_atom": -3.028, "static_dielectric_constant": 4.825, "refractive_index": 1.593, "tauc_gap_ev": 5.298, "bulk_modulus_gpa": 39.452, "shear_modulus_gpa": 22.376, "electronic_dielectric_constant": 2.484, "hse06_gap_between_levels_at_gamma_ev": 5.249, "failures": [], "structure_from_the_learned_potential": {"cubic_cell_side_angstrom": 11.5, "positions_angstrom": {"O": [[7.047, 9.715, 7.355], [8.138, 7.357, 7.883], [4.228, 1.815, 5.079], [11.345, 4.252, 3.127], [3.471, 2.486, 2.299], [5.35, 11.467, 8.146], [8.625, 9.292, 0.817], [3.517, 4.297, 6.166], [4.503, 10.046, 2.873], [1.089, 3.767, 5.64], [10.806, 5.287, 5.564], [0.97, 7.255, 9.793], [8.597, 4.879, 1.598], [4.053, 6.952, 5.744], [5.705, 2.158, 9.474], [5.23, 4.412, 1.598], [0.974, 11.338, 10.201], [2.428, 0.787, 0.612], [8.379, 2.363, 8.347], [3.559, 0.519, 9.847], [6.858, 4.846, 9.18], [0.879, 2.045, 2.335], [10.702, 3.225, 7.437], [11.492, 8.419, 3.698], [0.538, 10.437, 6.936], [0.716, 5.445, 7.815], [2.75, 7.301, 7.932], [2.562, 10.216, 5.137], [10.38, 10.428, 8.989], [8.096, 2.243, 2.065], [7.215, 11.278, 1.532], [8.089, 3.164, 11.125], [1.02, 7.036, 1.29], [2.537, 5.205, 9.618], [3.68, 2.053, 7.752], [4.258, 6.956, 1.881], [6.728, 2.254, 5.813], [6.214, 1.145, 3.516], [3.858, 3.293, 11.305], [7.71, 8.055, 5.424], [7.131, 8.964, 2.956], [10.016, 11.398, 11.375], [5.4, 6.936, 7.985], [8.237, 4.734, 6.93], [8.066, 4.519, 4.084], [1.693, 1.128, 5.946], [5.707, 1.869, 1.047], [11.162, 9.065, 0.011], [5.854, 9.118, 0.721], [1.226, 4.171, 0.783], [0.084, 10.982, 4.508], [8.924, 6.999, 3.32], [2.874, 8.859, 0.2], [2.433, 0.124, 3.093], [5.705, 11.191, 5.617], [1.649, 2.356, 10.073], [9.577, 9.393, 6.798], [6.609, 6.246, 2.738], [4.455, 5.193, 3.877], [10.707, 10.453, 2.143], [10.352, 3.069, 0.992], [9.293, 9.601, 4.12], [4.464, 9.226, 7.041], [1.518, 5.982, 4.087], [2.481, 8.837, 2.893], [5.969, 5.193, 6.048], [10.602, 1.53, 9.422], [9.971, 0.624, 7.043]], "Si": [[3.064, 10.225, 3.587], [4.42, 5.403, 5.468], [4.585, 1.204, 8.806], [0.012, 4.433, 6.784], [1.754, 6.318, 8.735], [2.162, 0.872, 10.532], [8.1, 5.649, 2.927], [10.875, 0.06, 10.024], [10.793, 9.892, 3.643], [0.469, 4.833, 4.485], [5.619, 10.371, 7.021], [5.107, 5.735, 2.508], [9.899, 1.936, 8.023], [10.072, 10.021, 0.727], [8.763, 3.343, 1.075], [7.178, 9.664, 1.494], [2.314, 1.358, 2.1], [4.577, 2.996, 1.219], [8.148, 8.635, 6.893], [0.203, 3.404, 1.786], [10.481, 10.588, 7.388], [5.744, 1.213, 5.043], [8.262, 8.372, 3.937], [6.823, 1.241, 2.044], [4.169, 7.642, 7.219], [1.262, 11.113, 5.64]], "Ti": [[2.975, 2.49, 6.162], [1.303, 7.447, 3.01], [7.359, 3.986, 5.648], [4.212, 8.756, 1.466], [6.96, 5.957, 7.762], [7.236, 3.116, 9.541], [1.197, 8.145, 11.351], [2.257, 3.88, 10.801]]}}, "structure_relaxed_by_dft": {"cubic_cell_side_angstrom": 11.492, "positions_angstrom": {"O": [[7.051, 9.727, 7.343], [8.132, 7.359, 7.908], [4.213, 1.824, 5.083], [11.371, 4.285, 3.094], [3.466, 2.514, 2.27], [5.316, 11.46, 8.111], [8.608, 9.279, 0.868], [3.492, 4.305, 6.19], [4.505, 10.046, 2.893], [1.091, 3.747, 5.618], [10.818, 5.291, 5.539], [1.031, 7.197, 9.821], [8.565, 4.875, 1.578], [4.067, 6.94, 5.706], [5.704, 2.128, 9.473], [5.128, 4.482, 1.514], [0.949, 11.312, 10.215], [2.431, 0.747, 0.627], [8.365, 2.383, 8.299], [3.539, 0.497, 9.838], [6.829, 4.828, 9.167], [0.877, 2.06, 2.304], [10.714, 3.223, 7.441], [0.013, 8.336, 3.712], [0.547, 10.426, 6.971], [0.721, 5.444, 7.796], [2.747, 7.306, 7.891], [2.592, 10.226, 5.169], [10.341, 10.421, 8.999], [8.132, 2.224, 2.032], [7.155, 11.271, 1.534], [8.101, 3.161, 11.086], [1.046, 7.023, 1.303], [2.605, 5.155, 9.524], [3.66, 2.065, 7.767], [4.141, 6.981, 2.008], [6.704, 2.264, 5.844], [6.222, 1.208, 3.514], [3.846, 3.225, 11.235], [7.699, 8.033, 5.443], [7.106, 8.988, 3.003], [10.001, 11.37, 11.401], [5.396, 6.944, 7.966], [8.253, 4.768, 6.913], [7.988, 4.532, 4.06], [1.679, 1.128, 5.966], [5.728, 1.927, 1.044], [11.138, 9.021, 11.49], [5.835, 9.073, 0.755], [1.272, 4.181, 0.751], [0.116, 10.913, 4.522], [8.884, 6.992, 3.304], [2.864, 8.882, 0.209], [2.465, 0.187, 3.142], [5.709, 11.193, 5.585], [1.616, 2.325, 10.069], [9.579, 9.379, 6.796], [6.564, 6.264, 2.671], [4.505, 5.115, 3.89], [10.744, 10.381, 2.154], [10.368, 3.115, 0.952], [9.312, 9.561, 4.13], [4.472, 9.22, 6.992], [1.588, 5.966, 4.098], [2.423, 8.932, 2.874], [5.961, 5.169, 6.086], [10.557, 1.524, 9.435], [9.977, 0.623, 7.041]], "Si": [[3.067, 10.262, 3.61], [4.421, 5.376, 5.473], [4.567, 1.194, 8.804], [0.019, 4.429, 6.765], [1.789, 6.293, 8.707], [2.146, 0.849, 10.54], [8.047, 5.655, 2.894], [10.843, 0.054, 10.041], [10.819, 9.819, 3.656], [0.499, 4.839, 4.466], [5.619, 10.37, 6.988], [5.057, 5.742, 2.51], [9.892, 1.939, 8.018], [10.068, 9.98, 0.745], [8.773, 3.346, 1.046], [7.152, 9.656, 1.525], [2.317, 1.375, 2.097], [4.558, 3.02, 1.176], [8.146, 8.629, 6.906], [0.228, 3.433, 1.75], [10.473, 10.576, 7.398], [5.736, 1.232, 5.038], [8.247, 8.361, 3.953], [6.825, 1.262, 2.037], [4.171, 7.641, 7.181], [1.273, 11.096, 5.67]], "Ti": [[2.96, 2.491, 6.172], [1.373, 7.434, 3.01], [7.356, 3.991, 5.653], [4.183, 8.766, 1.492], [6.954, 5.958, 7.769], [7.225, 3.104, 9.52], [1.207, 8.132, 11.358], [2.261, 3.859, 10.737]]}}, "run_times": ["melt and quench on the learned potential PET-MAD-S 1.6, 6 runs (99 to 102 atoms): 3,353 to 4,673 s each on 4 vCPUs (AMD EPYC, Intel Xeon).", "r²SCAN+rVV10 relaxation in VASP, 6 runs (99 to 102 atoms): 381 to 1,755 s each on 16 vCPUs (AMD EPYC, Intel Xeon).", "r²SCAN response to a field in VASP, 4 runs (99 to 102 atoms): 995 to 2,394 s each on 16 vCPUs (AMD EPYC, Intel Xeon).", "r²SCAN response to a field in VASP (again, by damped steps, as the Born charges had missed their sum rule), 3 runs (99 to 102 atoms): 1,515 to 1,678 s each on 16 vCPUs (AMD EPYC, Intel Xeon).", "r²SCAN+rVV10 force constants in VASP, 4 runs (99 to 102 atoms): 437 to 678 s each on 16 vCPUs (AMD EPYC, Intel Xeon).", "r²SCAN+rVV10 elastic constants in VASP, 6 runs (99 to 102 atoms): 822 to 1,433 s each on 16 vCPUs (AMD EPYC, Intel Xeon).", "HSE06 levels in VASP, 4 runs (99 to 102 atoms): 139 to 285 s each on 16 vCPUs (AMD EPYC, Intel Xeon).", "r²SCAN optical spectrum in VASP, 4 runs (99 to 102 atoms): 468 to 676 s each on 16 vCPUs (AMD EPYC, Intel Xeon)."]}